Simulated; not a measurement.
{"material": "amorphous Hf₈₅Y₁₅ oxide", "family": "amorphous high-κ oxides", "design": {"base": "Hf", "second": "Y", "second_percent": 15, "third": null, "third_percent": 0, "fourth": null, "fourth_percent": 0, "nitrogen": 0}, "nominal_atomic_percent": {"Hf": 29.06, "O": 65.81, "Y": 5.13}, "method": "One cell of this glass, which learned potentials quenched from the melt and DFT then relaxed. One cell's values scatter about the glass's. Springs kept the hot anions from pairing. So fast a quench leaves more disorder than a real glass has, and the composition may really crystallise or unmix. VASP then calculated the cells in r²SCAN+rVV10 at one k-point, without spin. A cell counts as relaxed if no force is over 0.15 eV/Å. A learned potential proposes how the ions follow a strain or a field, and directions in which it slides are pinned. That can leave one cell's modulus a fifth too high. The moduli are Voigt's averages, an upper bound. Neighbours are counted within 1.32 times the cation's usual distance to its three nearest anions, and their means are over the cations. The mean bond length averages each kind of bond's median. The formation energy is from the elements' crystals and molecules, whose runs had their own cutoff and k-meshes, with no correction. The electrons' responses are plain r²SCAN's. The spectrum is of independent electrons on a finer mesh, with the empty bands raised by HSE06's shift. Tauc's line is fitted where α is 30,000 to 200,000 per cm, and no gap is given where it ends well below the cells' lowest transitions. The index is at 633 nm, from ε∞ in a finite field, with that spectrum's dispersion.", "check_against_measurements": {"summary": "Against measurements on dense films and bulk glasses of oxides and oxynitrides, this method's mean error, and its root-mean-square error in a change, were: density 1% low and 5% (45 cases); Young's modulus 18% low and 21% (29 cases); index 1% high and 3% (34 cases); dielectric constant κ 3% low and 37% (76 cases); Tauc gap 13% low and 23% (31 cases, and 1 with no value). Over amorphous materials of all sorts, they were 1% high and 2% for 50 bond lengths, and 1% high and 13% for 53 coordination numbers. No formation energy or thermal conductivity was compared.", "properties": {"density": {"bar": "met", "least_change_taken_as_resolved": "12%"}, "Young's modulus": {"bar": "missed, with an error in a change of 21% (23% among films), against a bar of 11% and 64% for predicting no change", "least_change_taken_as_resolved": "26%"}, "refractive index": {"bar": "missed, with an error in a change of 4.1% among films, against a bar of 3.5% and 19% for predicting no change", "least_change_taken_as_resolved": "7%"}, "dielectric constant κ": {"bar": "missed, with an error in a change of 37% (45% among films), against a bar of 15% and 90% for predicting no change", "least_change_taken_as_resolved": "57%"}, "Tauc gap": {"bar": "missed, with an error in a change of 23%, against a bar of 9% and 39% for predicting no change", "least_change_taken_as_resolved": "26%"}, "mean bond length": {"bar": "missed, with an error in a change of 2.7% among films, against a bar of 2% and 22% for predicting no change", "least_change_taken_as_resolved": "4%"}, "mean coordination number": {"bar": "missed, with an error in a change of 13% (15% among films), against a bar of 10% and 69% for predicting no change", "least_change_taken_as_resolved": "17%"}}}, "atoms_in_the_cell": {"Hf": 29, "O": 64, "Y": 4}, "density_g_per_cm3": 8.975, "youngs_modulus_gpa": 155.219, "mean_coordination": 6.636, "mean_bond_length_angstrom": 2.129, "formation_energy_ev_per_atom": -3.752, "static_dielectric_constant": 18.303, "refractive_index": 2.078, "tauc_gap_ev": 5.445, "bulk_modulus_gpa": 117.277, "shear_modulus_gpa": 60.66, "electronic_dielectric_constant": 4.192, "hse06_gap_between_levels_at_gamma_ev": 5.276, "failures": [], "structure_from_the_learned_potential": {"cubic_cell_side_angstrom": 10.686, "positions_angstrom": {"Hf": [[8.014, 6.295, 4.513], [0.786, 9.396, 8.528], [2.853, 1.907, 9.488], [1.954, 9.488, 1.236], [7.979, 7.211, 8.765], [9.971, 8.63, 3.008], [5.977, 10.179, 9.185], [2.052, 8.55, 5.123], [0.175, 6.094, 6.047], [0.288, 4.553, 9.183], [2.169, 4.52, 3.911], [6.411, 2.92, 3.276], [9.094, 8.956, 6.404], [0.134, 2.57, 1.606], [7.771, 10.573, 3.925], [4.744, 1.12, 1.061], [2.76, 4.556, 0.727], [9.535, 3.324, 5.28], [8.093, 2.384, 0.056], [8.938, 10.047, 0.234], [10.549, 1.481, 7.883], [6.703, 1.554, 6.384], [5.326, 7.925, 0.471], [5.37, 4.898, 9.269], [5.642, 4.798, 6.135], [0.795, 0.934, 4.195], [3.85, 1.44, 4.91], [2.729, 4.072, 7.035], [8.103, 4.065, 8.007]], "O": [[0.12, 1.868, 5.919], [7.664, 4.411, 5.681], [9.367, 1.197, 1.068], [5.568, 2.819, 5.155], [7.584, 0.64, 9.789], [1.737, 0.556, 8.477], [1.055, 0.786, 2.204], [9.183, 3.798, 1.123], [3.482, 2.256, 6.7], [4.15, 5.999, 10.53], [10.575, 8.051, 5.147], [9.813, 5.216, 4.529], [4.287, 5.584, 7.566], [6.786, 5.698, 7.858], [7.882, 1.965, 4.266], [3.914, 2.916, 0.593], [5.581, 9.976, 0.638], [1.873, 6.513, 4.65], [2.899, 0.419, 0.506], [8.995, 6.892, 2.735], [1.26, 3.001, 8.139], [6.997, 3.875, 9.942], [7.066, 4.769, 3.062], [10.376, 2.611, 3.572], [6.03, 6.524, 5.108], [4.813, 8.473, 9.164], [1.885, 8.648, 10.046], [10.156, 0.017, 9.441], [3.798, 4.658, 5.243], [2.353, 2.443, 4.094], [7.597, 8.68, 10.188], [9.892, 4.481, 7.142], [7.251, 8.676, 7.573], [6.662, 2.029, 1.484], [7.798, 8.526, 4.629], [7.933, 10.614, 6.004], [1.948, 8.319, 7.166], [9.142, 5.571, 9.39], [9.816, 8.159, 8.307], [9.818, 10.386, 4.145], [1.16, 4.247, 5.65], [1.328, 3.008, 10.623], [6.179, 7.15, 2.089], [2.437, 10.643, 5.023], [5.79, 0.161, 4.655], [4.652, 1.81, 2.989], [3.6, 8.246, 1.61], [6.601, 6.412, 10.236], [9.502, 2.876, 9.216], [3.496, 3.831, 9.042], [10.538, 10.269, 6.893], [1.255, 4.282, 2.137], [1.477, 5.701, 10.307], [3.62, 5.099, 2.527], [1.392, 5.69, 7.76], [5.59, 0.152, 7.285], [8.524, 2.254, 6.994], [4.779, 1.123, 9.597], [4.004, 8.369, 4.904], [10.546, 9.01, 1.075], [8.816, 6.807, 6.39], [8.273, 9.669, 2.201], [6.144, 3.284, 7.599], [1.353, 8.928, 3.168]], "Y": [[5.826, 8.967, 5.939], [2.865, 7.021, 8.909], [7.934, 5.689, 1.215], [4.492, 6.871, 3.38]]}}, "structure_relaxed_by_dft": {"cubic_cell_side_angstrom": 10.665, "positions_angstrom": {"Hf": [[7.99, 6.287, 4.492], [0.796, 9.373, 8.5], [2.868, 1.896, 9.424], [1.957, 9.49, 1.238], [7.951, 7.184, 8.733], [9.959, 8.609, 3.005], [5.967, 10.154, 9.145], [2.046, 8.535, 5.119], [0.165, 6.092, 6.055], [0.282, 4.533, 9.178], [2.148, 4.524, 3.905], [6.373, 2.918, 3.266], [9.071, 8.949, 6.394], [0.159, 2.552, 1.603], [7.756, 10.565, 3.902], [4.741, 1.131, 1.045], [2.772, 4.542, 0.72], [9.512, 3.327, 5.266], [8.087, 2.361, 0.071], [8.923, 10.009, 0.228], [10.514, 1.474, 7.87], [6.69, 1.562, 6.364], [5.344, 7.914, 0.465], [5.345, 4.854, 9.271], [5.624, 4.799, 6.13], [0.788, 0.938, 4.21], [3.837, 1.448, 4.918], [2.701, 4.074, 7.02], [8.083, 4.047, 8.006]], "O": [[0.108, 1.872, 5.911], [7.644, 4.406, 5.675], [9.374, 1.173, 1.055], [5.54, 2.82, 5.144], [7.574, 0.629, 9.759], [1.728, 0.55, 8.453], [1.072, 0.775, 2.212], [9.19, 3.78, 1.107], [3.47, 2.247, 6.738], [4.142, 5.993, 10.527], [10.543, 8.034, 5.138], [9.79, 5.222, 4.527], [4.281, 5.568, 7.561], [6.764, 5.676, 7.849], [7.855, 1.976, 4.266], [4.022, 2.967, 0.549], [5.577, 9.969, 0.614], [1.861, 6.501, 4.646], [2.895, 0.454, 0.488], [8.985, 6.872, 2.724], [1.237, 2.994, 8.117], [6.985, 3.846, 9.933], [7.05, 4.757, 3.048], [10.353, 2.61, 3.56], [6.009, 6.52, 5.101], [4.808, 8.443, 9.142], [1.883, 8.645, 10.031], [10.126, 0.011, 9.402], [3.774, 4.644, 5.244], [2.338, 2.448, 4.12], [7.57, 8.633, 10.186], [9.863, 4.486, 7.14], [7.225, 8.68, 7.57], [6.677, 1.984, 1.511], [7.795, 8.511, 4.61], [7.911, 10.594, 5.982], [1.941, 8.277, 7.156], [9.115, 5.558, 9.387], [9.791, 8.15, 8.293], [9.796, 10.364, 4.134], [1.132, 4.24, 5.64], [1.359, 2.982, 10.603], [6.187, 7.138, 2.09], [2.43, 10.622, 5.02], [5.779, 0.174, 4.628], [4.609, 1.802, 2.974], [3.61, 8.257, 1.61], [6.577, 6.379, 10.21], [9.483, 2.859, 9.205], [3.44, 3.861, 9.032], [10.534, 10.246, 6.858], [1.26, 4.26, 2.126], [1.465, 5.687, 10.302], [3.617, 5.081, 2.529], [1.385, 5.678, 7.754], [5.574, 0.15, 7.244], [8.508, 2.246, 6.99], [4.78, 1.12, 9.547], [3.99, 8.353, 4.893], [10.535, 8.997, 1.069], [8.778, 6.802, 6.388], [8.261, 9.644, 2.189], [6.125, 3.274, 7.59], [1.358, 8.899, 3.163]], "Y": [[5.819, 8.95, 5.911], [2.862, 7.0, 8.911], [7.944, 5.67, 1.189], [4.477, 6.869, 3.359]]}}, "run_times": ["melt and quench on the learned potential PET-MAD-S 1.6, 6 runs (97 to 102 atoms): 3,943 to 8,044 s each on 4 vCPUs (AMD EPYC, Intel Xeon).", "r²SCAN+rVV10 relaxation in VASP, 6 runs (97 to 102 atoms): 313 to 1,381 s each on 16 vCPUs (AMD EPYC, Intel Xeon).", "r²SCAN response to a field in VASP, 4 runs (97 to 102 atoms): 911 to 1,668 s each on 16 vCPUs (AMD EPYC).", "r²SCAN+rVV10 force constants in VASP, 4 runs (97 to 102 atoms): 541 to 764 s each on 16 vCPUs (AMD EPYC, Intel Xeon).", "r²SCAN+rVV10 elastic constants in VASP, 5 runs (97 to 102 atoms): 650 to 1,457 s each on 16 vCPUs (AMD EPYC, Intel Xeon).", "HSE06 levels in VASP, 4 runs (97 to 102 atoms): 176 to 384 s each on 16 vCPUs (AMD EPYC, Intel Xeon).", "r²SCAN optical spectrum in VASP, 4 runs (97 to 102 atoms): 570 to 704 s each on 16 vCPUs (AMD EPYC, Intel Xeon).", "r²SCAN+rVV10 elastic constants in VASP, with no result: 937 s on 16 vCPUs (AMD EPYC)."]}